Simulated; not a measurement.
{"formula": "K3Sr2TcO6", "space_group": "C2/m", "property": "refractive index and optical absorption", "method": {"name": "r²SCAN by independent particles, moved to HSE06's gap, without excitons, local fields, phonons or spin–orbit coupling", "program": "dft", "known_error": "We have no test on magnets, and in our tests on 54 other crystals with direct gaps over 1.2 eV, it missed the refractive index measured below the gap by 3% on average."}, "notes": ["The onsets share the error of HSE06's gap. In our one test on a magnet of a 4d or 5d metal HSE06's gap was about 2 eV wider than the measured one, and in 44 magnetic insulators of 3d metals it missed by 0.7 eV on average.", "The remaining notes are on the crystal's structure and ground state.", "r²SCAN can choose the wrong magnetic order, or give one to a crystal that really has none."], "caution": "Some of these results are doubtful; see the notes after them.", "structure": {"cell": {"a": 6.067, "b": 10.455, "c": 6.429, "beta": 108.8}, "sites": [["K", "2a", 0, 0, 0], ["K", "4g", 0, 0.3384, 0], ["Sr", "4h", 0, 0.1657, 0.5], ["Tc", "2d", 0, 0.5, 0.5], ["O", "4i", 0.2805, 0, 0.6908], ["O", "8j", 0.197, 0.3647, 0.6863]], "relaxed_in": "r²SCAN", "starting_structure": "a calculated one from the Alexandria database"}, "values": {"refractive_index_at_long_wavelengths": 1.99, "electronic_permittivity": 3.96, "refractive_index_at_589_nm": 1.39, "refractive_index_at_589_nm_by_polarisation": {"along b": 0.37, "at 19° from a": 1.81, "at 38° from c": 1.98}, "birefringence_at_long_wavelengths": 0.236, "birefringence_at_589_nm": 1.609, "abbe_number": null, "onset_of_direct_absorption_at_1_per_μm_eV": 1.79, "onset_above_band_gap_eV": 0.02, "onset_of_direct_absorption_at_10_per_μm_eV": 1.91, "direct_absorption_at_589_nm_per_μm": 0.26, "efficiency_of_an_ideal_solar_cell_0.5_μm_thick_by_direct_absorption_percent": 11.4}, "ground_state": {"method": "r²SCAN", "program": "dft", "energy_above_hull_meV_per_atom": 24, "magnetic_order": "antiferromagnetic"}, "notes_on_the_results": {"notes": ["Every transition is moved up by 1.34 eV, which makes the least direct gap 1.79 eV, as in HSE06. The band gap in HSE06 is 1.76 eV, and without phonons nothing is absorbed between the two.", "The transition across r²SCAN's least direct gap is forbidden or nearly so: its Kane energy 2|p|²/m is under 0.01 eV. No transition at that point up to 3.0 eV higher has a mean Kane energy of 1 eV.", "Some polarisation reaches 1 per μm at 1.79 eV, and each has done so by 3.28 eV. But they don't all reach it at once until 3.67 eV.", "Up to 9 eV, the mean ε₂, smoothed by 0.1 eV, has 6 peaks, of which the lowest in energy and the most prominent are 2.4 at 1.9 eV, 4.9 at 5.2 eV, 3.6 at 7.4 eV and 3.7 at 8.5 eV.", "Light of 589 nm lies above the direct gap, so the index there is the real part of a complex one, which we haven't tested and which can change fast with the wavelength. The mean index doesn't rise from 656 nm to 486, where it is 2.27 and 1.96, so it has no Abbe number.", "The mean indices, the absorption, its onsets and the efficiency are from n and k averaged over the three principal polarisations, whose permittivities are the eigenvalues of the complex tensor. The electronic permittivity is the mean of those eigenvalues in the static limit, and so needn't be the mean index squared. At 589 nm the three polarisations have indices of 0.37, 1.81 and 1.98, and coefficients 4πk/λ of 0.78, under 0.01 and under 0.01 per μm. The onsets that are given for single polarisations are for linear ones, which needn't be these. Where the polarisations differ much, a real film or powder can be far from their mean, depending on its grains' size and orientation. Strong transitions at lower photon energies push at least one polarisation's ε₁ near or below zero there. Local fields and those transitions' lifetimes would move and weaken that resonance, so the values at this wavelength are only rough.", "Sunlight (AM1.5G) offers 20.7 mA/cm² above the band gap of 1.76 eV, of which a film 500 nm thick on a mirror, with no reflection at its front, absorbs 8.6. With only the radiative loss of a perfect absorber with that gap, a film's efficiency would be 11.4%. That is as uncertain as the absorption near the edge.", "At photon energies where a polarisation has a negative ε₁ and an ε₂ under 0.05, it reflects light and hardly absorbs it, so its k counts as zero in the absorption, the onsets and the efficiency.", "The shift exceeds the gap that it corrects, so the strength of the absorption near the edge is uncertain. Where that absorption is strong, the index is uncertain too, even at long wavelengths. In a magnet one shift for all transitions is crude, and those within an ion's own shell, which colour many such crystals, are missing.", "HSE06 can hold up moments and open a false gap in a compound of a 4d or 5d metal that is really a metal, as many ruthenates and molybdates are.", "The remaining notes are on the crystal's structure and ground state.", "Without a U, the gap in r²SCAN of a compound with moments on an open d shell can be several times too narrow."]}, "run_times": {"this_property": ["HSE06 single point with band energies (24 atoms, 24 k-points, bands at 7 k-points, spin-polarised): 2.7 min on 16 vCPUs (Intel Xeon).", "r²SCAN single point with independent-particle optics (24 atoms, 108 k-points, 207 bands, k·p interpolation between the k-points, spin-polarised): 3.3 min on 16 vCPUs (Intel Xeon).", "r²SCAN single point with independent-particle optics (24 atoms, 108 k-points, 1 k-point for the optics, 59 empty bands, spin-polarised): 57 s on 16 vCPUs (Intel Xeon).", "Together these used 1.9 vCPU-hours."]}}